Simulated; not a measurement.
{"formula": "LiGaO2", "space_group": "Pna2_1", "property": "the electronic and static permittivities, Born charges and optical vibrations at Γ", "method": {"name": "the dielectric response, starting from the crystal as relaxed in revPBE+D3", "program": "our DFT code", "run_in": "revPBE+D3", "as_run": ["Our DFT code calculated the response to a field and the vibrations at Γ by perturbation theory in revPBE+D3, for the relaxed crystal."], "by_quantity": ["birefringence: revPBE+D3, of the electrons alone, at long wavelengths; in size", "refractive index: revPBE+D3, of the electrons alone, at long wavelengths"], "in_general": "Perturbation theory gives the electronic permittivity and, except in most magnets, the Born charges. Where it can't take the ground state's functional, another stands in. Harmonic vibrations give the ions' part. Against measurements, r²SCAN's electronic permittivity was typically 5% off (HSE06's 2%), at worst 31% high or 66% low, and the top frequency 3%. Across 120 crystals, r²SCAN's static permittivity was typically 4% off below 20, and 21% above. Our DFT code gives the electrons' response and force constants. A repeat uses VASP. Our own scripts take slopes where runs give only forces or Berry phases, impose symmetry and sum rules, find the modes, and apply Gonze and Lee's formulas."}, "notes": ["Our DFT code calculated the response to a field and the vibrations at Γ by perturbation theory in revPBE+D3, for the relaxed crystal."], "values": {"electronic_permittivity": 3.31, "static_permittivity": 6.9, "refractive_index": 1.82, "birefringence": 0.037, "lowest_optical_vibration_at_Γ_in_cm⁻¹": 120, "highest_vibration_at_Γ_without_the_longitudinal_shift_in_cm⁻¹": 685, "highest_vibration_at_Γ_with_the_longitudinal_shift_in_cm⁻¹": 746}, "structure": {"cell": {"a": 5.41, "b": 6.352, "c": 5.027}, "sites": [["Li", "4a", 0.082, 0.1243, 0], ["Ga", "4a", 0.0835, 0.626, -0.0034], ["O", "4a", 0.0722, 0.6159, 0.6242], ["O", "4a", 0.0887, 0.1345, 0.609]], "relaxed_in": "revPBE+D3", "starting_structure": "a measured one from the Crystallography Open Database"}, "notes_on_the_results": {"notes": ["Electronic permittivity ε∞, with the ions held: 3.36 along a, 3.22 along b and 3.36 along c, with a mean of 3.31. Well below the gap and above the vibrations, the mean gives a refractive index of 1.820, and the birefringence is 0.037.", "Born charges in e, as means over directions: Li +1.03, Ga +2.67, O1 −1.85 (principal values −2.43, −1.68 and −1.43), O2 −1.85 (principal values −2.42, −1.68 and −1.46). For a shift and a field along c they are +1.03, +2.75, −2.24 and −1.54.", "Static permittivity, with the ions free and the cell held: 6.97 along a, 6.36 along b and 7.44 along c, with a mean of 6.92. Of the 3.61 that the ions add to the mean, 0.65 comes from the vibration at 514 cm⁻¹ (kinetic energy 71% O, 15% Ga and 13% Li), 0.39 from that at 435 cm⁻¹ (64% Li and 32% O) and 0.30 from that at 291 cm⁻¹ (65% O, 21% Ga and 13% Li). The lowest vibration that adds 0.1 or more is at 288 cm⁻¹ (63% O, 24% Ga and 13% Li), and adds 0.23. The polar vibrations' mean frequency, weighted by what each adds and taken over inverse squares, is 428 cm⁻¹. That leaves out those under 288 cm⁻¹, which together add only 0.07.", "Optical vibrations at Γ, without the longitudinal shift, run from 120 to 685 cm⁻¹, and number 45. The lowest one's kinetic energy is 81% Ga and 18% O, and the highest one's 90% O. With the field that a long polar wave brings, the highest frequency in any direction is 746 cm⁻¹, and that vibration's kinetic energy is 77% O and 15% Ga."]}, "run_times": {"this_calculation": ["Our DFT code, revPBE+D3 DFPT Γ-point phonons, permittivity and Born charges with their ground state (16 atoms, 54 k-points, 96-point k-mesh for the field's response in a reduced basis): 58 s on 16 vCPUs (AMD EPYC)."]}}